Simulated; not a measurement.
{"formula": "Sr4Pd3Cu", "space_group": "Pmm2", "property": "Bader charges", "method": {"name": "r²SCAN, with Bader's analysis of the density", "program": "our DFT code", "known_error": "In our tests on over 100 crystals, our DFT code's and VASP's mean charges of an element differed by 0.01 e in the median, and by about 0.3 e at most, in perchlorates, where our DFT code's match a calculation with all the electrons."}, "notes": ["Sites are numbered by element in the order of the structure's list, and are given only where an element's atoms differ by 0.05 e or more.", "A Bader charge is not an oxidation state: in a salt it's usually smaller, and in an alloy it also counts how the atoms share the space.", "Our own script averages the atoms' charges, and gives any maximum of the density on a bond between two like atoms of a non-metal or metalloid to those atoms.", "Electrons between the atoms, as in an electride, count as an atom's unless the density has a maximum there."], "structure": {"cell": {"a": 4.299, "b": 4.466, "c": 11.442}, "sites": [["Sr", "1a", 0, 0, 0], ["Sr", "1b", 0, 0.5, 0.284], ["Sr", "1c", 0.5, 0, 0.5028], ["Sr", "1d", 0.5, 0.5, 0.7747], ["Pd", "1a", 0, 0, 0.7143], ["Pd", "1b", 0, 0.5, 0.5669], ["Pd", "1c", 0.5, 0, 0.1981], ["Cu", "1d", 0.5, 0.5, 0.0835]], "relaxed_in": "r²SCAN", "starting_structure": "a calculated one from the Alexandria database"}, "values": {"mean_charges_e": {"Sr": 1.28, "Pd": -1.4, "Cu": -0.94}, "charges_of_unlike_sites_e": {"Pd1": -1.38, "Pd2": -1.37, "Pd3": -1.45}, "mean_basin_volumes_Å3": {"Sr": 21.6, "Pd": 34.5, "Cu": 29.7}}, "ground_state": {"method": "r²SCAN", "program": "our DFT code", "energy_above_hull_meV_per_atom": 6, "magnetic_order": "none"}, "run_times": {"this_property": ["Our DFT code, r²SCAN single point with Bader charges (8 atoms, 384 k-points): 39 s on 4 vCPUs (AMD EPYC)."]}}